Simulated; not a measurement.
{"formula": "TiMo3N4", "space_group": "Pm-3m", "property": "electron–phonon coupling and superconductivity", "method": {"name": "An attempt at harmonic phonons and their coupling to the electrons by linear response in r²SCAN, without spin–orbit coupling", "program": "dft", "known_error": "In our tests, several metals that have been made had an imaginary phonon in PBEsol, and of the 48 that didn't, three had one in r²SCAN."}, "notes": ["The run wasn't on the structure given, but on the one to which it relaxes again in r²SCAN without moments."], "caution": "The crystal's structure or ground state is in some doubt; see the notes after the results.", "structure": {"cell": {"a": 4.32}, "sites": [["Ti", "1a", 0, 0, 0], ["Mo", "3c", 0, 0.5, 0.5], ["N", "1b", 0.5, 0.5, 0.5], ["N", "3d", 0.5, 0, 0]], "relaxed_in": "r²SCAN", "starting_structure": "an ordered model of a disordered alloy, made by putting other elements into a structure from the Materials Project or the Crystallography Open Database and relaxing it with the learned potential PET-OMat"}, "values": {"electron_phonon_coupling_lambda": null, "superconducting_temperature_K": null}, "ground_state": {"method": "r²SCAN", "program": "dft", "energy_above_hull_meV_per_atom": 311, "magnetic_order": "ferrimagnetic"}, "notes_on_the_results": {"notes": ["No value is given. The ground state has moments, which a run in PBEsol didn't keep, and this calculation is of the crystal without them.", "In r²SCAN it has an imaginary harmonic phonon, of 46.6i meV at Γ. The crystal may distort, or be held by its atoms' own motion, or the functional may be wrong. Over the three modes of that frequency, N has 79% of the atoms' mean square displacement and Mo 21%. Of the mean square motion between N and its nearest neighbours (Mo and Ti), 6% is along the bonds and the rest across them. The run stops at the first phonon past about 2.5i meV, so any that it hadn't reached may be more strongly imaginary.", "The remaining notes are on the crystal's structure and ground state.", "Only some starts reach its moments, and DFT often gives such a metal moments that the real one lacks, so this one's may not be real."]}, "run_times": {"this_property": ["r²SCAN single point, 2 runs (8 atoms): 4 s (108 k-points) and 7 s (1,024 k-points) on 4 vCPUs (AMD EPYC).", "r²SCAN relaxation (8 atoms, 500 k-points, 4 steps): 7 s on 4 vCPUs (AMD EPYC).", "r²SCAN DFPT electron–phonon coupling with its ground state, Boltzmann resistivity and Eliashberg equations, stopped early after an imaginary phonon (8 atoms, 9×9×9 k-mesh, 3×3×3 q-mesh): 2.0 min on 60 vCPUs (Intel Xeon).", "Together these used 2.0 vCPU-hours."]}}